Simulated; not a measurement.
{"formula": "Li2Co(SO4)2", "space_group": "P2_1/c", "property": "effective masses", "method": {"name": "r²SCAN+U without spin–orbit coupling or phonons, as the bare bands' conductivity masses, averaged over each edge's carriers at 300 K", "program": "The DFT code and BoltzTraP2 26.3.1"}, "notes": ["A carrier's mass is the harmonic mean over directions.", "The distance to the next band is the least at one k-point, among the states within 0.1 eV of the edge.", "The moments are held in their order, which a real crystal may have lost at 300 K. Another order, even of nearly the same energy, can halve or double a heavy mass.", "Values are capped at 50 mₑ. A heavier mass is only rough, and the interpolation's noise can make it far too light.", "These masses can depend strongly on the U, and with the same U two codes differed by a quarter in one of our tests. Real carriers in such a crystal may hop as small polarons, which are left out.", "Coordinates of k are in the reciprocal axes of the conventional cell.", "The remaining notes are on the crystal's structure and ground state.", "In our tests on oxides, the gap in r²SCAN with a U missed measured ones by 0.5 eV on average, and was about as often too wide as too narrow.", "r²SCAN+U can choose the wrong magnetic order, or give one to a crystal that really has none."], "caution": "Some of these results are doubtful; see the notes after them.", "values": {"electron_mass_mₑ": "over 50", "electron_masses_by_direction_mₑ": {"at 3° from a": "over 50", "along b": "over 50", "at 3° from the normal to the ab plane": "over 50"}, "electron_density_of_states_mass_mₑ": 31, "effective_density_of_conduction_states_at_300_K_per_cm3": 4.4e+21, "conduction_bottom_at": "zone-boundary point k = (0, 0, 0.5)", "distance_to_the_next_conduction_band_of_its_spin_eV": 0.88, "hole_mass_mₑ": 5.5, "hole_masses_by_direction_mₑ": {"along b": 4.3, "at 8° from c": 5.4, "at 8° from the normal to the bc plane": 7.9}, "hole_density_of_states_mass_mₑ": 5.9, "effective_density_of_valence_states_at_300_K_per_cm3": 3.6e+20, "valence_top_at": "zone-boundary point k = (0.5, 0.5, −0.5)", "distance_to_the_next_valence_band_of_its_spin_eV": 0.04}, "structure": {"cell": {"a": 4.969, "b": 8.075, "c": 8.767, "beta": 121.43}, "sites": [["Li", "4e", 0.0057, 0.1342, 0.6008], ["Co", "2a", 0, 0, 0], ["S", "4e", 0.3377, 0.6966, 0.3022], ["O", "4e", 0.184, 0.5809, 0.1523], ["O", "4e", 0.2035, 0.6339, 0.7463], ["O", "4e", 0.2866, 0.6486, 0.4484], ["O", "4e", 0.318, 0.1997, 0.1267]], "relaxed_in": "r²SCAN+U (U = 2.3 eV on Co)", "starting_structure": "a calculated one from the Materials Project"}, "ground_state": {"method": "r²SCAN+U", "program": "dft", "energy_above_hull_meV_per_atom": 0, "magnetic_order": "antiferromagnetic"}, "notes_on_the_results": {"notes": ["Electrons, whose edge lies at the zone-boundary point k = (0, 0, 0.5): 230 mₑ at 3° from a, 1800 along b and 2400 at 3° from the normal to the ab plane, with a harmonic mean of 560. Their density-of-states mass, with all bands and valleys, is 31.4 mₑ. At the edge's own wavevector, the next band of its spin lies 0.92 eV higher. Among the states within 0.1 eV of the edge, that vertical distance falls to about 0.88 eV."], "on_the_method": {"known_error": "We have no test on magnets or on bands as narrow as its electrons' and holes', whose masses depend strongly on the functional and the U, and whose real carriers often hop as small polarons."}}, "run_times": {"this_property": ["r²SCAN+U single point with band energies, 5 runs (26 atoms, 144 k-points, spin-polarised): from 36 s (bands at 32 k-points) to 63 s (bands at 320 k-points) on 16 vCPUs (AMD EPYC), summing to 4.2 min.", "BoltzTraP2, band interpolation and Boltzmann transport (26 atoms, 10 bands, 391 irreducible k-points): 7 s on 4 vCPUs (AMD EPYC).", "Together these used 68 vCPU-minutes."]}}